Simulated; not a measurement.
{"series": "The step along [011] on Al-ended NiAl(100)", "what_changes": "the terraces' width", "about": "These values are gathered from the members' own records, and the series may have further members that aren't given here. A pair of members is compared in the methods that have both. The methods disagree on it if two put it in opposite orders, each by more than any stated margin, and it's otherwise too close to tell if one is within that margin. Signs are counted likewise. A percentage is null where the mean size is within the margin. Agreement between methods doesn't show that they're right.", "quantities": [{"quantity": "the step's energy, in meV/Å, with its lowest ending and the chemical potentials midway", "methods_and_checks": ["Single points in VASP on PBEsol's structures, each stretched to the method's own bulk lattice, at 0 K and with no reconstruction. The slabs are about 18 Å thick, with 0.3 eV of smearing. The method missed our check against 13 measured step energies: r²SCAN+rVV10 was within 20% on Cu, Ag, Pt and Pb, but far off on TiN(111) and Nb(110). Its dipoles were 28% and 76% under two measured ones."], "members": [{"member": "4.0 Å, on (2 -1 1)", "note": "Of the first ending: The thinner slab moves PBEsol's dipole of 0.003 debye by 0.017, so the dipoles are only rough.", "r²SCAN+rVV10": 129.0, "PBEsol": 121.1, "RPBE": 67.1, "LDA": 120.9}, {"member": "6.1 Å, on (3 -1 1)", "note": "Of the second ending: The thinner slab moves PBEsol's dipole of 0.056 debye by 0.046, so the dipoles are only rough.", "r²SCAN+rVV10": 123.8, "PBEsol": 107.9, "RPBE": 47.3, "LDA": 114.6}, {"member": "10.1 Å, on (5 -1 1)", "r²SCAN+rVV10": 109.5, "PBEsol": 94.5, "RPBE": 34.8, "LDA": 100.5}, {"member": "12.1 Å, on (6 -1 1)", "r²SCAN+rVV10": 109.4, "PBEsol": 91.6, "RPBE": 33.0, "LDA": 102.1}], "agreement": {"margin": 3.0, "all methods": {"on_each_member's_sign": {"agree": 4, "disagree": 0}, "on_each_pair's_order": {"agree": 5, "disagree": 0, "too_close_to_tell": 1}}, "PBEsol against r²SCAN+rVV10": {"on_each_member's_sign": {"agree": 4, "disagree": 0}, "on_each_pair's_order": {"agree": 5, "disagree": 0, "too_close_to_tell": 1}, "mean_difference": -14.2, "mean_absolute_difference_as_percent_of_the_mean_size": 12.0, "mean_absolute_difference_in_changes_between_members_as_percent_of_their_mean_size": 41.9}, "RPBE against r²SCAN+rVV10": {"on_each_member's_sign": {"agree": 4, "disagree": 0}, "on_each_pair's_order": {"agree": 5, "disagree": 0, "too_close_to_tell": 1}, "mean_difference": -72.4, "mean_absolute_difference_as_percent_of_the_mean_size": 61.4, "mean_absolute_difference_in_changes_between_members_as_percent_of_their_mean_size": 62.2}, "LDA against r²SCAN+rVV10": {"on_each_member's_sign": {"agree": 4, "disagree": 0}, "on_each_pair's_order": {"agree": 5, "disagree": 0, "too_close_to_tell": 1}, "mean_difference": -8.4, "mean_absolute_difference_as_percent_of_the_mean_size": 7.1, "mean_absolute_difference_in_changes_between_members_as_percent_of_their_mean_size": 9.0}}}, {"quantity": "the step's dipole, in debye for each period, with its lowest ending and the chemical potentials midway", "methods_and_checks": ["Single points in VASP on PBEsol's structures, each stretched to the method's own bulk lattice, at 0 K and with no reconstruction. The slabs are about 18 Å thick, with 0.3 eV of smearing. The method missed our check against 13 measured step energies: r²SCAN+rVV10 was within 20% on Cu, Ag, Pt and Pb, but far off on TiN(111) and Nb(110). Its dipoles were 28% and 76% under two measured ones."], "members": [{"member": "4.0 Å, on (2 -1 1)", "note": "Of the first ending: The thinner slab moves PBEsol's dipole of 0.003 debye by 0.017, so the dipoles are only rough.", "r²SCAN+rVV10": -0.007, "PBEsol": 0.003, "RPBE": -0.217, "LDA": 0.006}, {"member": "6.1 Å, on (3 -1 1)", "note": "Of the second ending: The thinner slab moves PBEsol's dipole of 0.056 debye by 0.046, so the dipoles are only rough.", "PBEsol": -0.199, "RPBE": -0.198, "LDA": 0.061}, {"member": "10.1 Å, on (5 -1 1)", "r²SCAN+rVV10": 0.05, "PBEsol": -0.163, "RPBE": -0.171, "LDA": 0.059}, {"member": "12.1 Å, on (6 -1 1)", "r²SCAN+rVV10": -0.197, "PBEsol": -0.181, "RPBE": -0.185, "LDA": 0.07}], "agreement": {"margin": 0.02, "all methods": {"on_each_member's_sign": {"agree": 0, "disagree": 3, "too_close_to_tell": 1}, "on_each_pair's_order": {"agree": 0, "disagree": 3, "too_close_to_tell": 3}}, "RPBE against PBEsol": {"on_each_member's_sign": {"agree": 3, "disagree": 0, "too_close_to_tell": 1}, "on_each_pair's_order": {"agree": 1, "disagree": 2, "too_close_to_tell": 3}, "mean_difference": -0.0578, "mean_absolute_difference_as_percent_of_the_mean_size": 42.7, "mean_absolute_difference_in_changes_between_members_as_percent_of_their_mean_size": 106.9}, "LDA against PBEsol": {"on_each_member's_sign": {"agree": 0, "disagree": 3, "too_close_to_tell": 1}, "on_each_pair's_order": {"agree": 0, "disagree": 3, "too_close_to_tell": 3}, "mean_difference": 0.184, "mean_absolute_difference_as_percent_of_the_mean_size": 134.8, "mean_absolute_difference_in_changes_between_members_as_percent_of_their_mean_size": 128.2}, "r²SCAN+rVV10 against PBEsol": {"on_each_member's_sign": {"agree": 1, "disagree": 1, "too_close_to_tell": 1}, "on_each_pair's_order": {"agree": 1, "disagree": 1, "too_close_to_tell": 1}, "mean_difference": 0.0623, "mean_absolute_difference_as_percent_of_the_mean_size": 68.9, "mean_absolute_difference_in_changes_between_members_as_percent_of_their_mean_size": 124.5}}}]}